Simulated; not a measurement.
{"formula": "BaPdSb", "space_group": "P6_3/mmc", "property": "orbital make-up of the electronic states", "method": {"name": "r²SCAN+rVV10, with Löwdin's projections of the states", "program": "our DFT code", "known_error": "In our tests on 61 crystals, our DFT code and VASP agreed within 0.05 eV on a centre and 1 point on a share nine times in ten, but another choice of orbitals often changes a share by 10 to 60% of itself, and typically moves a centre by 0.1 eV, or by 0.3 for an early metal's d and 0.7 for a metal's p."}, "notes": ["Our DFT code projects the states on free atoms' orbitals, made orthogonal by Löwdin's method, and our own script averages over energy, so counts and shares are approximate.", "A shell's centre is the mean energy of the middle 80% of its filled states, over all its element's atoms, and its marks are the means around their 10% and 90% points. Its count includes its share of the bonds, so a formally empty shell has one too.", "Energies are from the Fermi level, and states are counted down to −12 eV, or −17 for Ba 5p, Sb 5s and Sb 5p. A shell may have gaps between its marks, so its centre is a mean and needn't be a level. Weight in a distant band can pull a mark far out, and the centre too.", "Densities of states are of both spins, and are converged to about 5%, except beside narrow peaks and in dips. Those at the Fermi level are averaged over about 0.1 eV, so beside a steep edge they take in its tail.", "The rest of the states lies in shells that aren't named, such as most elements' outer s, or in no orbital, as between the atoms. Most metals' empty p shells aren't projected on, so their neighbours' counts and shares take in part of that weight.", "The empty d shell of Ba is projected on for the shares, and not for the counts.", "The d shell of Ba is wide enough to take in part of the neighbours' states, so its weight at the Fermi level can be too high.", "These states are calculated without spin–orbit coupling, which would split Ba 5p and Sb 5p."], "structure": {"cell": {"a": 4.576, "c": 9.827}, "sites": [["Ba", "2a", 0, 0, 0], ["Pd", "2c", "1/3", "2/3", 0.25], ["Sb", "2d", "1/3", "2/3", 0.75]], "relaxed_in": "r²SCAN+rVV10", "starting_structure": "a calculated one from the Alexandria database"}, "values": {"filled_shells": {"Ba 5p": {"electrons_per_atom": 6.0, "centre_eV": -13.18, "lower_mark_eV": -13.4, "upper_mark_eV": -12.8}, "Pd 4d": {"electrons_per_atom": 9.5, "centre_eV": -2.48, "lower_mark_eV": -3.7, "upper_mark_eV": -1.2}, "Sb 5s": {"electrons_per_atom": 1.7, "centre_eV": -8.94, "lower_mark_eV": -9.4, "upper_mark_eV": -5.6}, "Sb 5p": {"electrons_per_atom": 4.2, "centre_eV": -1.97, "lower_mark_eV": -3.9, "upper_mark_eV": -0.2}}, "states_at_the_fermi_level_per_eV_per_atom": 0.7, "mean_states_per_eV_per_atom_in_ranges_from_the_fermi_level": {"−1.5 to 0 eV": 0.82, "−0.3 to 0 eV": 1.31, "0 to 0.3 eV": 0.34, "0 to 1.5 eV": 0.26}, "shares_at_the_fermi_level_percent": {"Sb 5p": 52, "Pd 4d": 26, "Ba 5d": 15, "Sb 5s": 1, "the rest": 6}, "states_at_the_fermi_level_per_eV_per_atom_of_its_element": {"Ba 5d": 0.32, "Pd 4d": 0.54, "Sb 5s": 0.02, "Sb 5p": 1.09}}, "ground_state": {"method": "r²SCAN+rVV10", "program": "our DFT code", "energy_above_hull_meV_per_atom": 0, "magnetic_order": "none"}, "notes_on_the_results": {"notes": ["Within 1.5 eV of the Fermi level the density of states, per eV and atom and averaged over about 0.1 eV, is highest (1.31) at −0.15 eV. It stays above half of that from −0.93 to +0.03 eV. Within 1.5 eV of the Fermi level it is lowest (0.19) at +0.90 eV."]}, "run_times": {"this_property": ["Our DFT code, r²SCAN+rVV10 single point with density of states, 2 runs (6 atoms, 324 k-points, 2,023-point k-mesh for the density of states): 13 s each on 16 vCPUs (AMD EPYC).", "Of these, the runs added for the analysis of the shells (methods run: r²SCAN+rVV10) used 3.5 vCPU-minutes.", "Of these, the runs added for the analysis of the Fermi level (methods run: r²SCAN+rVV10) used 3.5 vCPU-minutes.", "A calculation may also rest on runs that weren't added for it."]}}